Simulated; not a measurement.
{"material": "amorphous Hf₈₁Si₁₉ oxynitride with 28% N", "family": "amorphous high-κ oxides", "design": {"base": "Hf", "second": "Si", "second_percent": 19, "third": null, "third_percent": 0, "fourth": null, "fourth_percent": 0, "nitrogen": 28}, "nominal_atomic_percent": {"Hf": 29.41, "N": 17.83, "O": 45.86, "Si": 6.9}, "method": "One cell of this glass, which learned potentials quenched from the melt and DFT then relaxed. One cell's values scatter about the glass's. Springs kept the hot anions from pairing. So fast a quench leaves more disorder than a real glass has, and the composition may really crystallise or unmix. VASP then calculated the cells in r²SCAN+rVV10 at one k-point, without spin. A cell counts as relaxed if no force is over 0.15 eV/Å. A learned potential proposes how the ions follow a strain or a field, and directions in which it slides are pinned. That can leave one cell's modulus a fifth too high. The moduli are Voigt's averages, an upper bound. Neighbours are counted within 1.32 times the cation's usual distance to its three nearest anions, and their means are over the cations. The mean bond length averages each kind of bond's median. The formation energy is from the elements' crystals and molecules, whose runs had their own cutoff and k-meshes, with no correction. The electrons' responses are plain r²SCAN's. The spectrum is of independent electrons on a finer mesh, with the empty bands raised by HSE06's shift. Tauc's line is fitted where α is 30,000 to 200,000 per cm, and no gap is given where it ends well below the cells' lowest transitions. The index is at 633 nm, from ε∞ in a finite field, with that spectrum's dispersion.", "check_against_measurements": {"summary": "Against measurements on dense films and bulk glasses of oxides and oxynitrides, this method's mean error, and its root-mean-square error in a change, were: density 1% low and 5% (45 cases); Young's modulus 18% low and 21% (29 cases); index 1% high and 3% (34 cases); dielectric constant κ 3% low and 37% (76 cases); Tauc gap 13% low and 23% (31 cases, and 1 with no value). Over amorphous materials of all sorts, they were 1% high and 2% for 50 bond lengths, and 1% high and 13% for 53 coordination numbers. No formation energy or thermal conductivity was compared.", "properties": {"density": {"bar": "met", "least_change_taken_as_resolved": "12%"}, "Young's modulus": {"bar": "missed, with an error in a change of 21% (23% among films), against a bar of 11% and 64% for predicting no change", "least_change_taken_as_resolved": "26%"}, "refractive index": {"bar": "missed, with an error in a change of 4.1% among films, against a bar of 3.5% and 19% for predicting no change", "least_change_taken_as_resolved": "7%"}, "dielectric constant κ": {"bar": "missed, with an error in a change of 37% (45% among films), against a bar of 15% and 90% for predicting no change", "least_change_taken_as_resolved": "57%"}, "Tauc gap": {"bar": "missed, with an error in a change of 23%, against a bar of 9% and 39% for predicting no change", "least_change_taken_as_resolved": "26%"}, "mean bond length": {"bar": "missed, with an error in a change of 2.7% among films, against a bar of 2% and 22% for predicting no change", "least_change_taken_as_resolved": "4%"}, "mean coordination number": {"bar": "missed, with an error in a change of 13% (15% among films), against a bar of 10% and 69% for predicting no change", "least_change_taken_as_resolved": "17%"}}}, "atoms_in_the_cell": {"Hf": 30, "N": 18, "O": 47, "Si": 7}, "density_g_per_cm3": 8.696, "youngs_modulus_gpa": 178.987, "mean_coordination": 5.892, "mean_bond_length_angstrom": 2.064, "formation_energy_ev_per_atom": -2.992, "static_dielectric_constant": 17.827, "refractive_index": 2.209, "tauc_gap_ev": 3.97, "bulk_modulus_gpa": 157.405, "shear_modulus_gpa": 68.29, "electronic_dielectric_constant": 4.678, "hse06_gap_between_levels_at_gamma_ev": 3.923, "failures": [], "structure_from_the_learned_potential": {"cubic_cell_side_angstrom": 10.791, "positions_angstrom": {"Hf": [[3.563, 2.362, 1.757], [2.945, 2.462, 8.168], [8.336, 4.888, 5.015], [8.478, 1.12, 10.741], [10.386, 9.367, 8.755], [3.57, 7.397, 2.876], [0.88, 8.243, 0.773], [6.37, 3.544, 2.899], [1.961, 10.409, 2.9], [9.075, 3.83, 1.422], [0.958, 3.234, 3.552], [3.516, 2.001, 5.061], [5.69, 0.139, 9.045], [0.015, 0.976, 6.334], [8.87, 1.508, 3.526], [2.937, 9.427, 8.561], [5.11, 7.542, 9.534], [9.698, 8.876, 3.053], [7.973, 6.17, 8.612], [0.49, 6.307, 3.837], [1.502, 8.826, 5.821], [7.014, 10.557, 5.361], [9.014, 8.019, 6.23], [6.756, 7.529, 3.695], [5.138, 7.735, 6.466], [0.758, 1.717, 0.23], [1.312, 6.426, 8.709], [5.935, 3.125, 10.345], [7.875, 2.229, 7.346], [5.513, 4.513, 7.379]], "N": [[2.291, 1.659, 3.384], [4.848, 1.363, 10.781], [7.113, 3.807, 6.338], [7.185, 1.658, 9.296], [8.449, 3.535, 3.39], [6.08, 6.519, 7.892], [7.015, 8.491, 5.76], [9.919, 1.862, 1.715], [2.375, 0.6, 0.747], [1.271, 2.758, 9.299], [0.258, 9.869, 2.007], [9.902, 2.508, 7.574], [7.162, 7.291, 10.478], [1.906, 3.418, 1.275], [6.778, 1.309, 3.265], [1.3, 8.568, 9.605], [4.392, 9.495, 10.292], [2.248, 5.881, 2.647]], "O": [[6.481, 0.53, 7.129], [10.489, 4.755, 4.703], [8.474, 1.243, 5.675], [0.011, 4.751, 2.111], [1.93, 6.58, 5.338], [5.088, 5.828, 10.645], [3.306, 7.22, 8.714], [8.775, 8.09, 8.302], [10.644, 8.092, 4.764], [2.561, 8.752, 4.001], [2.355, 4.007, 4.911], [4.859, 7.441, 4.457], [8.725, 10.222, 4.107], [4.828, 0.392, 4.778], [4.222, 5.684, 6.217], [9.695, 9.968, 6.816], [8.732, 6.069, 6.729], [6.59, 5.358, 3.989], [10.204, 0.368, 9.903], [10.421, 5.107, 8.814], [0.417, 7.648, 7.33], [10.603, 2.012, 4.57], [6.194, 9.539, 3.479], [7.416, 2.637, 0.984], [5.356, 9.069, 8.083], [9.667, 3.11, 10.282], [4.309, 0.033, 2.187], [8.634, 6.918, 4.251], [2.08, 4.94, 7.465], [10.572, 7.227, 2.182], [4.257, 3.029, 6.593], [3.337, 8.802, 6.63], [7.368, 5.148, 1.374], [9.664, 8.515, 10.681], [7.137, 4.374, 9.093], [7.522, 10.069, 10.676], [5.054, 3.715, 1.325], [1.251, 10.235, 7.565], [1.347, 6.08, 0.056], [4.5, 3.617, 8.962], [2.713, 8.633, 1.54], [1.951, 1.81, 6.484], [3.764, 0.603, 8.346], [4.573, 2.93, 3.608], [5.549, 7.076, 2.009], [1.021, 10.518, 4.858], [8.018, 8.376, 1.967]], "Si": [[8.09, 8.574, 0.326], [5.53, 0.188, 3.263], [10.536, 3.434, 8.852], [3.948, 10.782, 0.477], [6.327, 6.244, 0.803], [2.653, 5.25, 5.967], [1.516, 5.067, 1.336]]}}, "structure_relaxed_by_dft": {"cubic_cell_side_angstrom": 10.777, "positions_angstrom": {"Hf": [[3.573, 2.358, 1.77], [2.927, 2.485, 8.161], [8.326, 4.885, 5.007], [8.461, 1.143, 10.727], [10.369, 9.352, 8.749], [3.578, 7.399, 2.862], [0.895, 8.226, 0.774], [6.356, 3.519, 2.924], [1.966, 10.394, 2.899], [9.067, 3.84, 1.442], [0.945, 3.216, 3.535], [3.496, 1.987, 5.075], [5.695, 0.138, 9.048], [0.013, 0.968, 6.333], [8.869, 1.5, 3.542], [2.947, 9.438, 8.541], [5.101, 7.524, 9.511], [9.688, 8.856, 3.051], [8.001, 6.151, 8.589], [0.486, 6.288, 3.827], [1.495, 8.81, 5.814], [7.009, 10.537, 5.367], [9.016, 8.005, 6.215], [6.751, 7.522, 3.683], [5.116, 7.719, 6.448], [0.749, 1.71, 0.239], [1.31, 6.422, 8.692], [5.929, 3.158, 10.349], [7.85, 2.238, 7.346], [5.505, 4.512, 7.375]], "N": [[2.287, 1.66, 3.389], [4.866, 1.37, 0.013], [7.08, 3.794, 6.286], [7.162, 1.67, 9.296], [8.452, 3.527, 3.387], [6.089, 6.519, 7.87], [7.002, 8.471, 5.732], [9.907, 1.859, 1.724], [2.377, 0.605, 0.747], [1.258, 2.781, 9.3], [0.257, 9.85, 1.993], [9.877, 2.514, 7.567], [7.164, 7.28, 10.452], [1.893, 3.399, 1.298], [6.766, 1.313, 3.273], [1.31, 8.546, 9.579], [4.396, 9.483, 10.282], [2.25, 5.895, 2.624]], "O": [[6.482, 0.522, 7.139], [10.468, 4.745, 4.701], [8.473, 1.239, 5.685], [0.018, 4.756, 2.117], [1.919, 6.565, 5.326], [5.134, 5.758, 10.588], [3.307, 7.193, 8.696], [8.767, 8.067, 8.288], [10.637, 8.079, 4.751], [2.551, 8.733, 3.997], [2.342, 3.998, 4.894], [4.85, 7.426, 4.442], [8.701, 10.201, 4.099], [4.812, 0.388, 4.79], [4.21, 5.683, 6.213], [9.672, 9.943, 6.799], [8.733, 6.057, 6.709], [6.592, 5.364, 3.971], [10.19, 0.36, 9.903], [10.36, 5.121, 8.82], [0.409, 7.641, 7.314], [10.594, 1.999, 4.576], [6.171, 9.523, 3.46], [7.406, 2.651, 0.993], [5.311, 9.059, 8.067], [9.652, 3.088, 10.282], [4.283, 0.056, 2.204], [8.638, 6.927, 4.235], [2.069, 4.921, 7.458], [10.552, 7.22, 2.169], [4.22, 3.063, 6.58], [3.32, 8.776, 6.624], [7.386, 5.148, 1.367], [9.663, 8.494, 10.662], [7.136, 4.33, 9.01], [7.521, 10.061, 10.651], [5.047, 3.721, 1.356], [1.237, 10.222, 7.552], [1.346, 6.052, 0.037], [4.5, 3.592, 8.954], [2.726, 8.641, 1.53], [1.932, 1.807, 6.493], [3.75, 0.623, 8.353], [4.563, 2.914, 3.627], [5.536, 7.065, 1.975], [1.013, 10.504, 4.85], [8.006, 8.368, 1.956]], "Si": [[8.085, 8.564, 0.316], [5.519, 0.194, 3.27], [10.509, 3.441, 8.847], [3.951, 10.777, 0.479], [6.339, 6.232, 0.787], [2.646, 5.234, 5.954], [1.529, 5.054, 1.328]]}}, "run_times": ["melt and quench on the learned potential PET-MAD-S 1.6 (with VASP's single points, to correct its pressure), 6 runs (99 to 102 atoms): 6,399 to 8,594 s each on 4 vCPUs (AMD EPYC).", "r²SCAN+rVV10 relaxation in VASP, 6 runs (99 to 102 atoms): 235 to 1,414 s each on 16 vCPUs (AMD EPYC, Intel Xeon).", "r²SCAN response to a field in VASP, 4 runs (99 to 102 atoms): 878 to 2,266 s each on 16 vCPUs (AMD EPYC, Intel Xeon).", "r²SCAN+rVV10 force constants in VASP, 4 runs (99 to 102 atoms): 305 to 805 s each on 16 vCPUs (AMD EPYC, Intel Xeon).", "r²SCAN+rVV10 elastic constants in VASP, 6 runs (99 to 102 atoms): 948 to 1,490 s each on 16 vCPUs (AMD EPYC, Intel Xeon).", "HSE06 levels in VASP, 4 runs (99 to 102 atoms): 159 to 312 s each on 16 vCPUs (AMD EPYC, Intel Xeon).", "r²SCAN optical spectrum in VASP, 4 runs (99 to 102 atoms): 412 to 781 s each on 16 vCPUs (AMD EPYC, Intel Xeon)."]}